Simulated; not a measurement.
{"formula": "K2PtCl4", "space_group": "P4/mmm", "property": "phonon spectrum", "method": {"name": "harmonic phonons by finite displacements in r²SCAN+rVV10", "program": "The DFT code for the forces and phonopy 4.13 for the interpolation, with our own scripts for the force constants and sums", "known_error": "In our tests of r²SCAN on insulators without moments, the highest optical frequency at Γ, without any longitudinal shift, was typically 1.3% from the measured one (91 crystals) and the entropy at 298 K 1.2% (62), with nine in ten within about 6 and 4%, but one soft polar mode was 30% too low."}, "notes": ["The force constants are from frozen waves at 7 distinct wavevectors, on a superlattice that is at least 16 Å across.", "The LO–TO splitting is from Born charges and ε∞ found by perturbation theory with r²SCAN.", "The sums over the modes are given whether or not the crystal survives to each temperature, and leave out anharmonicity and thermal expansion.", "An instability between the calculated wavevectors could be missed, as could a weak one to a uniform strain.", "The Debye temperature is that of a Debye spectrum with the same mean frequency, and can lie far from the usual one, which rests on the sound waves.", "The dispersion's lines are in the reciprocal axes of the conventional cell, and run from Γ up to the wave that doubles the primitive cell. A point with * is interpolated, which is least sure for the lowest branches, and can make a real mode imaginary. At ζ = 0 the longitudinal modes have their shift for that direction.", "The values leave out spin–orbit coupling.", "The remaining notes are on the crystal's structure and ground state.", "In our tests on compounds of Rh, Ir, Pd, Pt or Au with oxygen or a halogen, the gap in r²SCAN+rVV10 was typically 30 to 50% narrower than HSE06's, which may itself be too wide.", "With spin–orbit coupling a gap in r²SCAN+rVV10 is usually too narrow, so it needn't be nearer the real one than the gap without."], "values": {"has_imaginary_modes": false, "highest_frequency_cm-1": 330, "optical_frequencies_at_gamma_cm-1": [90, 90, 93, 93, 102, 105, 118, 119, 119, 126, 172, 199, 199, 201, 303, 315, 315, 330], "frequencies_at_zone_boundary_cm-1": {"X": [29, 36, 54, 55, 72, 89, 106, 107, 108, 119, 127, 138, 140, 164, 191, 201, 207, 305, 307, 327, 328], "A": [33, 55, 55, 78, 94, 99, 104, 116, 116, 122, 134, 134, 160, 174, 186, 197, 197, 309, 309, 310, 322], "M": [38, 49, 53, 53, 61, 61, 82, 127, 128, 138, 138, 142, 151, 153, 191, 191, 197, 311, 313, 313, 325], "R": [40, 47, 57, 74, 76, 84, 101, 112, 133, 135, 135, 137, 153, 171, 184, 200, 201, 303, 306, 318, 326], "Z": [43, 43, 55, 55, 58, 100, 100, 102, 118, 143, 143, 144, 165, 167, 190, 190, 209, 302, 312, 312, 328]}, "dispersion_cm-1": {"(ζ, 0, 0)": {"ζ = 0": [0, 0, 0, 90, 90, 93, 102, 105, 105, 118, 119, 126, 130, 172, 199, 201, 206, 303, 315, 326, 330], "ζ = 1/8*": [9, 10, 19, 84, 89, 90, 105, 105, 106, 121, 122, 126, 129, 171, 198, 201, 206, 303, 314, 326, 330], "ζ = 1/4*": [19, 20, 36, 72, 81, 89, 106, 107, 107, 125, 127, 128, 130, 169, 195, 201, 206, 303, 312, 326, 329], "ζ = 3/8*": [26, 30, 49, 61, 75, 89, 106, 107, 108, 121, 127, 135, 137, 166, 192, 201, 207, 304, 309, 327, 328], "ζ = 1/2": [29, 36, 54, 55, 72, 89, 106, 107, 108, 119, 127, 138, 140, 164, 191, 201, 207, 305, 307, 327, 328]}, "(ζ, ζ, 0)": {"ζ = 0": [0, 0, 0, 90, 90, 93, 102, 105, 105, 118, 119, 126, 130, 172, 199, 201, 206, 303, 315, 326, 330], "ζ = 1/8*": [14, 17, 24, 83, 83, 84, 104, 107, 109, 123, 124, 127, 131, 170, 198, 201, 204, 303, 315, 325, 329], "ζ = 1/4*": [28, 32, 44, 70, 70, 73, 96, 114, 120, 127, 131, 134, 135, 166, 195, 200, 201, 304, 314, 322, 328], "ζ = 3/8*": [40, 40, 57, 58, 61, 62, 87, 123, 128, 131, 136, 139, 146, 158, 193, 195, 199, 308, 313, 317, 326], "ζ = 1/2": [38, 49, 53, 53, 61, 61, 82, 127, 128, 138, 138, 142, 151, 153, 191, 191, 197, 311, 313, 313, 325]}, "(0, 0, ζ)": {"ζ = 0": [0, 0, 0, 90, 90, 93, 93, 105, 112, 118, 119, 119, 126, 198, 199, 199, 201, 303, 315, 315, 330], "ζ = 1/8*": [15, 15, 28, 86, 86, 94, 94, 105, 115, 119, 122, 122, 129, 196, 198, 198, 202, 303, 315, 315, 329], "ζ = 1/4*": [29, 29, 47, 75, 75, 96, 96, 104, 120, 127, 131, 131, 136, 190, 195, 195, 205, 303, 313, 313, 328], "ζ = 3/8*": [39, 39, 56, 61, 61, 99, 99, 103, 119, 140, 140, 142, 147, 181, 192, 192, 208, 303, 312, 312, 328], "ζ = 1/2": [43, 43, 55, 55, 58, 100, 100, 102, 118, 143, 143, 144, 165, 167, 190, 190, 209, 302, 312, 312, 328]}}, "density_of_states": {"bin_width_cm-1": 20, "percent_of_modes": [0, 5, 10, 9, 8, 10, 14, 7, 4, 10, 4, 0, 0, 0, 0, 13, 6]}, "mean_frequency_cm-1": 155, "mean_frequency_by_element_cm-1": {"K": 114, "Pt": 111, "Cl": 187}, "debye_temperature_of_the_mean_frequency_K": 297, "widest_gap_cm-1": 93, "branch_groups": [{"branches": 17, "range_cm-1": [0, 209], "kinetic_energy_percent": {"Cl": 50, "K": 35, "Pt": 14}}, {"branches": 4, "range_cm-1": [302, 330], "kinetic_energy_percent": {"Cl": 86, "Pt": 14}}], "zero_point_energy_meV_per_atom": 28.8, "vibrational_free_energy_meV_per_atom": {"50 K": 28, "100 K": 22, "200 K": -1, "298 K": -35, "600 K": -182, "1000 K": -437}, "vibrational_entropy_J_per_K_mol_atoms": {"50 K": 5.9, "100 K": 15.0, "200 K": 28.6, "298 K": 37.7, "600 K": 54.6, "1000 K": 67.2}, "isochoric_heat_capacity_J_per_K_mol_atoms": {"50 K": 9.4, "100 K": 16.8, "200 K": 22.0, "298 K": 23.5, "600 K": 24.6, "1000 K": 24.8}, "isochoric_specific_heat_at_298_K_J_per_g_K": 0.396, "mean_on_site_force_constant_N_per_m": {"K": 33, "Pt": 263, "Cl": 91}, "rms_displacement_along_one_axis_at_298_K_Å": {"K": 0.158, "Pt": 0.128, "Cl": 0.149}, "rms_displacement_along_one_axis_at_0_K_Å": {"K": 0.066, "Pt": 0.039, "Cl": 0.061}, "rms_displacement_by_axis_at_298_K_Å": {"K": {"c": 0.142, "perpendicular to c": 0.165}, "Pt": {"c": 0.135, "perpendicular to c": 0.124}, "Cl": {"c": 0.171, "perpendicular to c": 0.136}}}, "measured": ["Measured: heat capacity 180.2 J/(mol K) (298 K).", "Measured: heat capacity 180.3 J/(mol K) (298.15 K, National Bureau of Standards selected thermochemical value).", "Measured: highest zone-centre phonon 333 cm⁻¹ (vibrational spectroscopy).", "Measured: highest zone-centre phonon 333 cm⁻¹ (powder, Raman)."], "structure": {"cell": {"a": 6.958, "c": 4.045}, "sites": [["K", "2e", 0, 0.5, 0.5], ["Pt", "1a", 0, 0, 0], ["Cl", "4j", 0.2351, 0.2351, 0]], "relaxed_in": "r²SCAN+rVV10", "starting_structure": "a measured one from the Crystallography Open Database"}, "ground_state": {"method": "r²SCAN+rVV10", "program": "dft", "energy_above_hull_meV_per_atom": 16, "magnetic_order": "none"}, "notes_on_the_results": {"notes": ["The optical frequencies at Γ are without the shift of the longitudinal modes, which takes none above the highest.", "The zone's boundary is listed only where a wave doubles the cell. The softest mode there has 58% of its kinetic energy on Pt and 35% on Cl, and moves the atoms mostly perpendicular to c. Pt moves furthest."]}, "run_times": {"this_property": ["r²SCAN+rVV10 single point, 7 runs (7 atoms, 128 k-points): 9 to 16 s each on 4 vCPUs (AMD EPYC), summing to 97 s.", "r²SCAN+rVV10 single point, 21 runs: from 8 s (14 atoms, 4×4×4 k-mesh) to 25 s (28 atoms, 32 k-points) on 16 vCPUs (AMD EPYC), summing to 4.8 min.", "r²SCAN DFPT permittivity and Born charges with their ground state (7 atoms, 72 k-points, further k-points of its own for the field's response): 14 s on 4 vCPUs (AMD EPYC).", "phonopy, phonon spectrum and thermal properties from given force constants (7 atoms): 1 s on 4 vCPUs (Intel Xeon).", "phonopy, phonon density of states from given force constants (7 atoms): 1 s on 4 vCPUs (Intel Xeon).", "phonopy, phonon dispersion from given force constants (7 atoms): 1 s on 4 vCPUs (Intel Xeon).", "Together these used 84 vCPU-minutes."]}}